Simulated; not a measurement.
{"formula": "Sc6CO5", "space_group": "C2/m", "property": "relaxed structure and formation energy", "method": {"name": "r²SCAN", "program": "dft", "known_error": "On oxides and halides in our tests, it missed measured formation enthalpies by 0.07 eV per atom and volumes by 1% on average. Its competing phases and elements may have used any of our builds. Put on one zero, their energies agreed within 0.13 meV per atom in nine of ten, but about one magnetic run in fifty ended in another state."}, "notes": ["A learned potential took the relaxation's first steps, and DFT finished it. No distortion of lower symmetry was looked for, except any that an order of spins or orbitals brings, so the crystal may be unstable against one.", "The hull is built from a list of measured and predicted phases of these elements, in the same method. Most of those were relaxed by a learned potential and then loosely by DFT, which in a few left the potential's cell as it was.", "In our tests the cohesive energies of 22 transition metals missed by 0.4 eV per atom on average, and a compound carries its elements' errors in proportion.", "The states at the Fermi level are averaged over about 0.1 eV.", "A label such as Sc1 counts that element's sites, in the structure's order.", "The formation energy is relative to hcp Sc (ferromagnetic in r²SCAN, unlike the real metal; the moments lower that metal by about 40 meV per Sc atom), graphite and O₂ molecules.", "Our list of phases has no other structure of this formula, so none was compared."], "structure": {"cell": {"a": 5.485, "b": 9.511, "c": 5.499, "beta": 109.37}, "sites": [["Sc", "4i", 0.245, 0, 0.7565], ["Sc", "8j", 0.2441, 0.1628, 0.2439], ["C", "2a", 0, 0, 0], ["O", "2d", 0, 0.5, 0.5], ["O", "4g", 0, 0.3331, 0], ["O", "4h", 0, 0.1672, 0.5]], "relaxed_in": "r²SCAN", "before_relaxation": {"source": "a calculated one from the Alexandria database", "space_group": "C2/m", "cell": {"a": 5.515, "b": 9.586, "c": 5.538, "beta": 109.35}, "sites": [["Sc", "4i", 0.2453, 0, 0.7572], ["Sc", "8j", 0.2437, 0.1622, 0.2439], ["C", "2a", 0, 0, 0], ["O", "2d", 0, 0.5, 0.5], ["O", "4g", 0, 0.3328, 0], ["O", "4h", 0, 0.1669, 0.5]]}}, "values": {"formation_energy_eV_per_atom": -2.872, "energy_above_hull_meV_per_atom": 14, "cohesive_energy_eV_per_atom": 6.7, "band_gap_eV": 0.0, "states_at_fermi_level_per_eV_per_atom": 0.3, "unenhanced_sommerfeld_coefficient_mJ_per_K2_per_mol_of_atoms": 0.71, "density_g_per_cm3": 4.44, "volume_Å3_per_atom": 11.28, "magnetic_order": "none", "dimensions_of_bonding": 3, "is_polar": false, "nearest_neighbours_Å": {"Sc–C": 2.19, "Sc–O": 2.24}, "neighbours": {"Sc1": "1 C at 2.19 Å and 5 O (2 at 2.24, 2 at 2.25 and 1 at 2.29 Å) [ScCO₅ octahedron]", "Sc2": "1 C at 2.19 Å and 5 O (3 at 2.24, 1 at 2.25 and 1 at 2.29 Å) [ScCO₅ octahedron]", "C": "6 Sc at 2.19 Å", "O1": "6 Sc (4 at 2.25 and 2 at 2.29 Å)", "O2": "6 Sc at 2.24 Å", "O3": "6 Sc (2 at 2.24, 2 at 2.25 and 2 at 2.29 Å)"}, "shortest_distances_of_other_pairs_Å": {"Sc–Sc": 3.1}, "lowest_mixture_of_other_formulas": [{"formula": "Sc3CO2", "space_group": "Immm", "share_of_atoms": 0.5, "formation_energy_eV_per_atom": -2.558, "structure_is_from": "Alexandria"}, {"formula": "Sc2O3", "space_group": "Ia-3", "share_of_atoms": 0.417, "formation_energy_eV_per_atom": -3.857, "structure_is_from": "the Materials Project"}, {"formula": "Sc", "share_of_atoms": 0.083}], "energy_above_that_mixture_meV_per_atom": 14}, "notes_on_the_results": {"notes": ["Through its 1 C and 5 O, each Sc shares edges with 12 Sc, and corners with 6 Sc (Sc–C/O–Sc 178 to 180°).", "The relaxed crystal is itself among the listed phases, one from Alexandria.", "No lower state came from starting with parallel spins."]}, "run_times": {"relaxation_and_ground_state": ["The learned potential PET-MAD, first guess at the structure, which DFT may not use (12 atoms): 12 s on 4 vCPUs (AMD EPYC).", "r²SCAN single point, 2 runs (12 atoms): 11 s (294 k-points, light settings) and 13 s (84 k-points, spin-polarised) on 4 vCPUs (AMD EPYC).", "r²SCAN single point, 3 runs (12 atoms): from 8 s (294 k-points, spin-polarised, light settings) to 12 s (9×9×9 k-mesh) on 16 vCPUs (AMD EPYC), summing to 29 s.", "r²SCAN relaxation (12 atoms, 288 k-points, 5 steps): 13 s on 16 vCPUs (AMD EPYC).", "r²SCAN single point with band energies (12 atoms, 288 k-points, bands at 476 k-points): 13 s on 16 vCPUs (AMD EPYC).", "Together these used 17 vCPU-minutes."]}}